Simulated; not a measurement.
{"reaction": "AlH2Cl → AlH + HCl", "what": "Reductive elimination of H–Cl from chlorodihydridoaluminium, in the gas", "about": "Each species is calculated as one uncharged molecule in vacuum, in its lowest form found, whatever its form in a real solid, liquid or vapour. Molecules are chosen to fill series, and some have never been made.", "series": ["Reductive elimination of H–Cl from MH2Cl, in the gas", "Reductive elimination of H–X from AlH2X, in the gas"], "method": {"program": "The DFT code, in Gaussian basis sets, with all electrons and scalar relativity (X2C).", "structures": "Shapes, conformers and spins were searched with the learned potential OrbMol-v2. The lowest few of each spin were then relaxed in PBE0-D3(BJ), which also gave the harmonic vibrations. That used x2c-TZVPPall on C and H, and the energies' basis on other atoms.", "energies": "Single points on those structures, each with a search for lower electronic states, in x2c-TZVPPall (quadruple zeta from K on) with added diffuse functions, and with no counterpoise correction. Open shells are unrestricted, and so is a singlet where that lowers it. Each species has the spin that is lowest in ωB97M-V, which is the main method. ωB97M(2) is a double hybrid.", "CCSD(T)": "On restricted Hartree–Fock orbitals, in x2c-TZVPPall, plus MP2's change on going to x2c-QZVPPall with added diffuse functions. Hf to Hg instead have cc-pwCVTZ-PP and cc-pwCVQZ-PP, with core potentials. The valence is correlated, with any shells just under it, and the rest is frozen. It isn't extrapolated to a complete basis.", "thermal_terms": "An ideal gas at 1 bar, of rigid rotors with PBE0-D3(BJ)'s unscaled harmonic vibrations. The entropy of modes under about 100 cm⁻¹ is damped by Grimme's formula. Only one conformer counts, so entropies and free energies of floppy molecules are rough. All the methods share these terms, and the spin–orbit shift.", "charges_and_bond_orders": "Intrinsic charges and spin populations come from the DFT code's own form of intrinsic atomic orbitals, and bond orders are Wiberg–Mayer indices in similar orbitals.", "spin_orbit_coupling": "Only degenerate radicals' first-order lowering is counted, from their PBE0 orbitals, or for a free atom from the DFT code's built-in PBE atom."}, "check_against_measurements": "This reaction counts as unchecked, as the check had too few cases like it. On 16 measured enthalpies of reductive elimination (of H2, CH4, SiH4 or a halogen, mostly from groups 13 and 14), ωB97M-V is off by a mean of 11 kJ/mol (3.7%), and passes the marks that were set beforehand.", "check_of_the_search": "Of 139 random reactions that were searched again, with 2.5 times the effort and other random starts, 0 of 263 species and 2 of 32 saddles came out over 4 kJ/mol lower. The largest fall in a barrier was 41 kJ/mol (13%). The reaction enthalpies moved by a mean of 0.1 kJ/mol (0.04%). That leaves out 1 whose repeat hadn't ended.", "products_less_reactants": {"enthalpy_at_298_K_kJ_per_mol": {"ωB97M-V": 270.7, "PBE0-D3(BJ)": 277.1, "r²SCAN-D4": 297.4, "ωB97M(2)": 271.7, "CCSD(T)": 271.1}, "agreement": "The 5 values agree on its sign. They span 27 kJ/mol, or 10% of ωB97M-V's.", "its_parts_kJ_per_mol": {"ωB97M-V electronic energy": 275.2, "spin–orbit shift": 0.0, "PBE0-D3(BJ) zero-point energy": -10.2, "heating to 298 K": 5.7}, "PBE0-D3(BJ)_entropy_at_298_K_J_per_mol_K": 121, "ωB97M-V_Gibbs_energy_at_1_bar_kJ_per_mol": {"298 K": 235, "500 K": 210, "700 K": 185}, "D3(BJ)_dispersion's_part_of_PBE0's_value_kJ_per_mol": 2.9}, "barrier": {"path": "One step, in the reactant's spin, in which a hydrogen moves from the centre to the ligand, which leaves. No other mechanism was searched, and one may be faster.", "search": "It's the lowest found in 16 tries with the learned potential OrbMol-v2, refined in PBE0-D3(BJ). It was followed downhill to both sides in PBE0-D3(BJ) too.", "check_against_measurements": "This reaction counts as unchecked, as the check had too few cases like it. A check on 9 measured activation energies (of β-hydride elimination from alkyls of B, Al and Ga, and of the decay of SiH4, Si2H6 and GeH4) missed its marks, as only 5 gave a saddle in PBE0. With ωB97M-V added for such saddles, 9 of the same cases give one, and ωB97M-V is off by a mean of 10 kJ/mol (6.3%), and most on Si2H6, whose saddle lies under its products. Its changes between like molecules are 83% off, and too few are clear for a verdict.", "from_the_separate_reactants_to_the_saddle_without_tunnelling": {"enthalpy_at_298_K_kJ_per_mol": {"ωB97M-V": 299.9, "PBE0-D3(BJ)": 280.5, "r²SCAN-D4": 282.6, "ωB97M(2)": 306.8, "CCSD(T)": 301.3}, "agreement": "The 5 values agree on its sign. They span 26 kJ/mol, or 9% of ωB97M-V's.", "its_parts_kJ_per_mol": {"ωB97M-V electronic energy": 310.0, "spin–orbit shift": 0.0, "PBE0-D3(BJ) zero-point energy": -10.7, "heating to 298 K": 0.6}, "PBE0-D3(BJ)_entropy_at_298_K_J_per_mol_K": 12, "ωB97M-V_Gibbs_energy_at_1_bar_kJ_per_mol": {"298 K": 296, "500 K": 294, "700 K": 292}, "D3(BJ)_dispersion's_part_of_PBE0's_value_kJ_per_mol": -0.2}, "saddle_in_PBE0-D3(BJ)": {"imaginary_wavenumber_cm⁻¹": 816, "breaking": [{"bond": "Al–H", "length_Å": 1.746, "order": 0.57}, {"bond": "Al–Cl", "length_Å": 2.578, "order": 0.66}], "forming": [{"bond": "Cl–H", "length_Å": 1.562, "order": 0.41}], "moving_hydrogen's_intrinsic_charge_e": 0.09, "centre's_intrinsic_charge_e": 0.42, "atoms_Å": "Al 0.000 0.000 0.000; H -1.262 -1.183 -0.240; H 0.775 0.637 1.254; Cl -1.600 -1.608 1.225"}}, "rates": {"method": "Transition-state theory for this one path, with no tunnelling or recrossing. It's capped where the step or its reverse would outrun the collisions of hard spheres 5 Å across. It's the forward rate alone, in the high-pressure limit, so a small molecule at a reactor's pressure can be far slower, and a surface far faster. The rates aren't checked against measurements, and an error of 10 kJ/mol changes one 8-fold at 300 °C. The methods share their entropies, whose error can be tenfold too, and isn't in the spread.", "200 °C": {"log10_of_the_rate_per_s": {"ωB97M-V": -19.5, "PBE0-D3(BJ)": -17.4, "r²SCAN-D4": -17.6, "ωB97M(2)": -20.3, "CCSD(T)": -19.6}, "spread_across_methods_in_powers_of_ten": 2.9, "in_ωB97M-V": {"set_by": "the saddle", "ΔH_kJ_per_mol": 300, "log10_of_the_prefactor_of_exp(−ΔH/RT)_per_s": 13.6}}, "300 °C": {"log10_of_the_rate_per_s": {"ωB97M-V": -13.6, "PBE0-D3(BJ)": -11.9, "r²SCAN-D4": -12.1, "ωB97M(2)": -14.3, "CCSD(T)": -13.8}, "spread_across_methods_in_powers_of_ten": 2.4, "in_ωB97M-V": {"set_by": "the saddle", "ΔH_kJ_per_mol": 299, "log10_of_the_prefactor_of_exp(−ΔH/RT)_per_s": 13.6}}, "400 °C": {"log10_of_the_rate_per_s": {"ωB97M-V": -9.5, "PBE0-D3(BJ)": -8.0, "r²SCAN-D4": -8.2, "ωB97M(2)": -10.1, "CCSD(T)": -9.6}, "spread_across_methods_in_powers_of_ten": 2.0, "in_ωB97M-V": {"set_by": "the saddle", "ΔH_kJ_per_mol": 299, "log10_of_the_prefactor_of_exp(−ΔH/RT)_per_s": 13.7}}}, "species": [{"species": "AlH2Cl", "name": "chlorodihydridoaluminium", "formula": "H2AlCl", "spin": "singlet", "starts_relaxed": {"by the learned potential": 16, "by DFT, until clearly higher": 3}, "in_PBE0-D3(BJ)": {"bonds_to_the_centre": [{"ligand": "H", "count": 2, "distances_Å": {"Al–H": 1.574}, "bond_order": 0.9, "relaxed_force_constant_N_per_m": 221, "ligand's_intrinsic_charge_e": -0.23}, {"ligand": "Cl", "count": 1, "distances_Å": {"Al–Cl": 2.097}, "bond_order": 0.97, "relaxed_force_constant_N_per_m": 255, "ligand's_intrinsic_charge_e": -0.38}], "angles_degrees": {"Cl–Al–H": [117], "H–Al–H": [125]}, "centre's_charge_e": {"intrinsic": 0.85, "Bader": 2.27}, "dipole_moment_D": 1.29, "highest_filled_level_eV": -8.59, "orbital_gap_eV": 6.91, "zero_point_energy_kJ_per_mol": 37.9, "entropy_at_298_K_J_per_mol_K": 253, "strongest_harmonic_infrared_bands_[cm⁻¹,km/mol]": [[506, 61], [599, 198], [773, 271], [1955, 81], [1972, 207]], "atoms_Å": "Al 0.000 0.000 0.000; H -0.315 -0.168 -1.532; H 1.080 0.975 0.599; Cl -1.105 -1.166 1.348"}}, {"species": "AlH", "name": "aluminium monohydride", "formula": "HAl", "spin": "singlet", "spins_tried": ["singlet", "triplet"], "starts_relaxed": {"by the learned potential": 14, "by DFT, until clearly higher": 2}, "in_PBE0-D3(BJ)": {"bonds_to_the_centre": [{"ligand": "H", "count": 1, "distances_Å": {"Al–H": 1.665}, "bond_order": 0.94, "relaxed_force_constant_N_per_m": 153, "ligand's_intrinsic_charge_e": -0.26}], "centre's_charge_e": {"intrinsic": 0.26, "Bader": 0.78}, "dipole_moment_D": 0.12, "highest_filled_level_eV": -5.83, "orbital_gap_eV": 4.01, "zero_point_energy_kJ_per_mol": 9.8, "entropy_at_298_K_J_per_mol_K": 188, "strongest_harmonic_infrared_bands_[cm⁻¹,km/mol]": [[1635, 704]], "atoms_Å": "Al 0.000 0.000 0.000; H -1.273 0.524 0.938"}}, {"species": "HCl", "name": "hydrogen chloride", "formula": "HCl", "smiles": "Cl", "spin": "singlet"}], "run_times": ["search over shapes, conformers and spins, with the learned potential OrbMol-v2, 3 runs (2 to 4 atoms): 9 to 15 s each on 4 vCPUs (AMD EPYC, Intel Xeon).", "PBE0-D3(BJ) relaxations and vibrations, in the DFT code, 3 runs (2 to 4 atoms): 4 to 37 s each on 4 vCPUs (AMD EPYC).", "single points in four functionals, with PBE0's charges and bond orders, in the DFT code, 4 runs (2 to 4 atoms): 8 to 35 s each on 4 vCPUs (AMD EPYC).", "CCSD(T) in a triple-zeta basis, and MP2 in a quadruple-zeta one, in the DFT code, 4 runs (2 to 4 atoms): 3 to 8 s each on 4 vCPUs (AMD EPYC).", "search for the saddle point, with the learned potential OrbMol-v2 (4 atoms): 37 s on 4 vCPUs (AMD EPYC).", "PBE0-D3(BJ) saddle search and vibrations, in the DFT code (4 atoms): 58 s on 4 vCPUs (AMD EPYC)."]}